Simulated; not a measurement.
{"formula": "RhAs2", "space_group": "P2_1/c", "property": "point defect", "of": {"defect": "O on As's site", "site": ["As", "4e", 0.1614, 0.1291, 0.8182]}, "method": {"name": "r²SCAN supercell at one k-point, searched from several starting structures in PBEsol, corrected for its size, and set against HSE06's band edges", "program": "VASP 6.6.1, with our DFT code for the band edges and the permittivity, and pydefect 0.10.1 for the correction", "known_error": "Twenty donors' levels were 0.15 eV from measured ones on average, but the seven deeper than 0.1 eV were 0.4 off and the worst 1.4; formation energies were 0.5 eV off for Schottky and Frenkel pairs, nearly all in halides, and a like calculation of neutral oxygen vacancies was 0.8 eV off."}, "notes": ["O₂ is taken as no richer than at 1000 K and 1 bar, and all else is at 0 K.", "Only the nearest neighbours are listed, so longer bonds may be left out."], "caution": "Some of these results are doubtful; see the notes after them.", "values": {"host_band_gap_eV": 0.72, "stable_charges": [1, -1], "further_charges_may_be_stable": true, "transition_levels": [{"charges": "+1/-1", "above_valence_band_eV": 0.27, "below_conduction_band_eV": 0.45}], "formation_energy_with_fermi_level_at_valence_band_top_eV": {"+1": 1.44, "0": 1.72, "-1": 1.98}, "formation_energy_with_fermi_level_in_mid_gap_eV": 1.61, "growth_for_these_energies": {"favours_the_defect": "most", "chemical_potentials_from_elements_at_0_K_eV": {"O": -1.72, "As": -0.58}, "in_equilibrium_with": ["solid RhAsO from our own calculations"]}, "capture_of_a_carrier": {"charge_before": 1, "captures": "electron", "zero_phonon_line_eV": 0.44, "relaxation_energy_eV": 0.22, "mean_phonon_energy_meV": 26, "huang_rhys_factor": 8.4, "classical_barrier_to_nonradiative_capture_eV": 0.06, "emission_peak_if_radiative_eV": null, "emission_width_at_300_K_eV": null}}, "structure": {"cell": {"a": 6.092, "b": 6.106, "c": 6.178, "beta": 114.17}, "sites": [["Rh", "4e", 0.2278, 0.0009, 0.2114], ["As", "4e", 0.1614, 0.1291, 0.8182], ["As", "4e", 0.3434, 0.6274, 0.1311]], "relaxed_in": "r²SCAN", "starting_structure": "a calculated one from the Materials Project"}, "ground_state": {"method": "r²SCAN", "program": "our DFT code", "energy_above_hull_meV_per_atom": 0, "magnetic_order": "none"}, "notes_on_the_results": {"notes": ["Charges from +1 to −1 were calculated, in a supercell of 72 atoms whose images lie 11.3 Å apart. There, at one mean-value k-point, away from Γ, VASP relaxed ten defect structures with PBEsol, and then, with r²SCAN, the best at each charge that the defect held. A relaxation stops, often at its first step in the second functional, once it is predicted to gain under 4 meV more in the first or 8 meV in the second, and that gain is counted. One that runs out of steps may have up to 50 meV left. The size correction (after Kumagai and Oba) uses a static permittivity of 28 to 30 by axis, from our DFT code's perturbation theory with r²SCAN. That functional gives this crystal a direct gap of only 0.54 eV, so the permittivity is a rough one, from a coarse k-mesh that avoids the points of high symmetry. Of two sites it is on the one that is lowest at a charge of +1, by 0.05 eV in PBEsol. Its other charges were started only there, and on another site its levels may differ.", "Aligned by the mean electrostatic potential, HSE06's valence-band top lies 0.19 eV below r²SCAN's, and its conduction-band bottom 0.11 eV above r²SCAN's, whose gap is 0.43 eV with the supercell's settings. Unless it is said below, a deep level stays put while those edges move, so its depth changes by that edge's shift.", "The level (+1/−1) takes more than one electron at once, but there the charge 0 lies 0.02 eV higher, so near that a negative U isn't shown.", "At a charge of +1, it has 1 As at 1.96 Å and 2 Rh at 2.25 to 2.28 Å, where As had 3 Rh at 2.43 Å and 1 As at 2.46 Å (of which 1 Rh is now 2.69 Å away), and lies 0.3 Å off the site. At a charge of −1, it has 1 As at 1.82 Å and 1 Rh at 2.31 Å, where As had 3 Rh at 2.43 Å and 1 As at 2.46 Å (of which 2 Rh are now 2.80 to 2.84 Å away), and lies 0.4 Å off the site.", "At a charge of +1 the defect can capture an electron from the conduction-band bottom, which frees 0.44 eV. The atoms then move, by 2.1 amu^½ Å in mass-weighted distance, and give 0.22 eV to phonons, so the emission peaks at 0.22 eV. By the forces that set off that motion, the phonons' mean energy is 26 meV, and so the Huang–Rhys factor is 8.4. That makes the band 0.18 eV wide at half its height in the cold, and 0.26 eV at 300 K. The two states' parabolas cross 0.06 eV up, which is the classical barrier to capture without light. Any error in HSE06's gap passes into these energies. This capture is at the level (+1/0), 0.29 eV above the valence-band top and 0.44 eV below the conduction-band bottom. That isn't among the levels above, since the state at a charge of 0 misses being stable by 0.02 eV where it comes nearest. In that state, with one unpaired electron and 61% of the atoms' spin on two Rh, one O and one As, it has 1 As at 1.88 Å and 3 Rh at 2.41 to 2.55 Å, where As had 3 Rh at 2.43 Å and 1 As at 2.46 Å, and lies 0.3 Å off the site. Stiff modes rule the phonons' mean energy, so the Huang–Rhys factor is a lower bound. By these energies so much of what the capture frees goes to phonons that it would hardly give light, so its peak and width are only for information. In our tests in GaN, this method's emission peaks were 0.15 to 0.9 eV too low.", "The remaining notes are on the crystal's structure and ground state.", "An estimate puts this formula's other structure higher. It rests on a stored DFT result in ABINIT's r²SCAN, shifted by a fit to the scale of our DFT code's r²SCAN. Only the shift depends on a structure that a learned potential relaxed.", "In r²SCAN, a gap as narrow as this crystal's is often half the real one, or less."]}, "run_times": {"this_property": ["Our DFT code, r²SCAN single point (12 atoms, 48 k-points): 6 s on 4 vCPUs (AMD EPYC).", "Our DFT code, HSE06 single point with band energies (12 atoms, 72 k-points, bands at 7 k-points): 2.9 min on 16 vCPUs (AMD EPYC).", "Our DFT code, r²SCAN single point with band energies (12 atoms, 96 k-points, bands at 4 k-points): 9 s on 4 vCPUs (AMD EPYC).", "Our DFT code, r²SCAN DFPT permittivity and Born charges with their ground state (12 atoms, 40 k-points): 3.3 min on 16 vCPUs (AMD EPYC).", "Our DFT code, r²SCAN DFPT Γ-point phonons with their ground state (12 atoms, 40 k-points): 11 min on 16 vCPUs (AMD EPYC).", "pydefect, finite-size charge corrections, 10 runs: 2 to 4 s each on 4 vCPUs, summing to 30 s.", "Its runs, timed or not, include those on the perfect crystal, and any on an element, but not those behind its hull of competing phases."]}}